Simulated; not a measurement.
{"formula": "Ba2Sr3Sb4", "space_group": "P2_1/c", "property": "spin–orbit splittings at the band edges", "method": {"name": "r²SCAN with spin–orbit coupling", "program": "dft", "known_error": "In our tests on 11 semiconductors with no atom heavier than tellurium, r²SCAN's split-off energies were typically 5% under the measured ones (in Carrier and Wei, arXiv:cond-mat/0403409), while its gaps are usually too narrow, and its spin splittings have had only one test against measurement (Sakano et al., arXiv:1205.3005)."}, "notes": ["The bands, and so the gap, were made self-consistent with spin–orbit coupling, with no atom moved.", "The crystal has an inversion, which with time reversal keeps every level twofold, so no band's spins are split.", "Coordinates of k are in the reciprocal axes of the conventional cell.", "The remaining notes are on the crystal's structure and ground state.", "Without spin–orbit coupling, a narrow gap in r²SCAN+rVV10 of a compound of Sb, Te, Hg or Tl can be too wide as well as too narrow."], "values": {"r²SCAN_gap_without_the_coupling_eV": 0.53, "r²SCAN_gap_with_the_coupling_eV": 0.5, "valence_top_at": "near k = (0, 0, 0.38)", "conduction_bottom_at": "near k = (0, 0.44, 0)", "valence_spin_splitting_meV": 0, "valence_spin_splitting_coefficient_α_eV_Å": 0, "conduction_spin_splitting_meV": 0, "conduction_spin_splitting_coefficient_α_eV_Å": 0}, "structure": {"cell": {"a": 9.361, "b": 8.828, "c": 8.778, "beta": 113.43}, "sites": [["Ba", "4e", 0.311, 0.182, 0.4521], ["Sr", "2a", 0, 0, 0], ["Sr", "4e", 0.2797, 0.6534, 0.2858], ["Sb", "4e", 0.0021, 0.1171, 0.6171], ["Sb", "4e", 0.3999, 0.5369, 0.6772]], "relaxed_in": "r²SCAN+rVV10", "starting_structure": "a guess, made by putting other elements into another crystal's structure, and relaxing or resizing it with learned potentials"}, "ground_state": {"method": "r²SCAN+rVV10", "program": "dft", "energy_above_hull_meV_per_atom": 0, "magnetic_order": "none"}, "notes_on_the_results": {"notes": ["Without the coupling, neither edge is a threefold level that lies clear of the other bands, so no split-off energy is given."]}, "run_times": {"this_property": ["r²SCAN single point (18 atoms, 16 k-points): 17 s on 4 vCPUs (AMD EPYC).", "r²SCAN single point (18 atoms, 72 k-points): 15 s on 16 vCPUs (AMD EPYC).", "r²SCAN single point with band energies, 4 runs (18 atoms, 36 k-points): from 19 s (bands at 34 k-points) to 32 s (bands at 86 k-points) on 16 vCPUs (AMD EPYC), summing to 1.7 min.", "r²SCAN+SOC single point with band energies (18 atoms, 3×3×3 k-mesh, with a search for the band edges over many further k-points): 40 s on 16 vCPUs (AMD EPYC).", "Together these used 42 vCPU-minutes."]}}